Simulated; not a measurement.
{"formula": "Co2P2O7", "space_group": "C2/c", "property": "relaxed structure and formation energy", "method": {"name": "r²SCAN+U (U = 2.3 eV on Co)", "program": "dft", "known_error": "On oxides and halides with a U in our tests, it missed measured formation enthalpies by 0.03 eV per atom and volumes by 1% on average. Its competing phases and elements may have used any of our builds. Put on one zero, their energies agreed within 0.13 meV per atom in nine of ten, but about one magnetic run in fifty ended in another state."}, "notes": ["A learned potential took the relaxation's first steps, and DFT finished it. No distortion of lower symmetry was looked for, except any that an order of spins or orbitals brings, so the crystal may be unstable against one.", "The hull is built from a list of measured and predicted phases of these elements, in the same method. Most of those were relaxed by a learned potential and then loosely by DFT, which in a few left the potential's cell as it was.", "The energies of the metals with a U, and of O₂, F₂ and Cl₂, each have a shift that is fitted to measured formation enthalpies.", "A label such as O1 counts that element's sites, in the structure's order.", "The formation energy is relative to Co's fitted energy, black P (measured enthalpies usually start from red P or else from white P, which lies higher) and O₂'s fitted energy.", "In our tests on oxides, the gap in r²SCAN with a U missed measured ones by 0.5 eV on average, and was about as often too wide as too narrow.", "r²SCAN+U can choose the wrong magnetic order, or give one to a crystal that really has none."], "caution": "Some of these results are doubtful; see the notes after them.", "structure": {"cell": {"a": 6.839, "b": 8.352, "c": 9.095, "beta": 106.94}, "sites": [["Co", "8f", 0.0266, 0.1826, 0.481], ["P", "8f", 0.1986, 0.4903, 0.7042], ["O", "4e", 0, 0.5618, 0.25], ["O", "8f", 0.1315, 0.0075, 0.6435], ["O", "8f", 0.1642, 0.3585, 0.1108], ["O", "8f", 0.239, 0.3445, 0.6157]], "relaxed_in": "r²SCAN+U (U = 2.3 eV on Co)", "before_relaxation": {"source": "a calculated one from the Alexandria database", "space_group": "C2/c", "cell": {"a": 7.066, "b": 8.372, "c": 9.282, "beta": 108.37}, "sites": [["Co", "8f", 0.0368, 0.181, 0.4769], ["P", "8f", 0.1912, 0.4879, 0.7067], ["O", "4e", 0, 0.5754, 0.25], ["O", "8f", 0.1366, 0.0054, 0.6415], ["O", "8f", 0.1466, 0.3573, 0.1192], ["O", "8f", 0.2356, 0.3473, 0.6149]]}}, "values": {"formation_energy_eV_per_atom": -2.124, "energy_above_hull_meV_per_atom": 9, "band_gap_eV": 3.47, "gap_is_direct": false, "least_direct_gap_eV": 3.49, "density_g_per_cm3": 3.9, "volume_Å3_per_atom": 11.29, "magnetic_order": "antiferromagnetic", "kind_of_order_is_decided_in_this_method": true, "net_moment_μB_per_formula_unit": 0.0, "dimensions_of_bonding": 3, "is_polar": false, "nearest_neighbours_Å": {"P–O": 1.5, "Co–O": 1.98}, "neighbours": {"Co": "5 O at 1.98 to 2.10 Å", "P": "4 O (1 at 1.50, 2 at 1.53 and 1 at 1.59 Å)", "O1": "2 P at 1.59 Å (148° apart)", "O2": "1 P at 1.53 Å and 2 Co at 2.05 and 2.06 Å", "O3": "1 P at 1.50 Å and 1 Co at 1.98 Å (P–O–Co 147°)", "O4": "1 P at 1.53 Å and 2 Co at 2.05 and 2.10 Å"}, "shortest_distances_of_other_pairs_Å": {"Co–Co": 3.1}, "lowest_mixture_of_other_formulas": [{"formula": "Co3(PO4)2", "space_group": "P2_1/c", "share_of_atoms": 0.591, "formation_energy_eV_per_atom": -2.041, "structure_is_from": "the Materials Project"}, {"formula": "CoP2O6", "space_group": "C2/c", "share_of_atoms": 0.409, "formation_energy_eV_per_atom": -2.231, "structure_is_from": "the Materials Project"}], "energy_above_that_mixture_meV_per_atom": -5}, "measured": ["Measured on Co2P2O7 (P21/c): volume 10.99 Å³/atom (173 K, diffraction).", "Measured on Co2P2O7 (P21/c): volume 10.95 Å³/atom (diffraction).", "Measured on Co2P2O7 (P21/c): volume 10.72 Å³/atom (293 K, diffraction)."], "notes_on_the_results": {"notes": ["Through its 5 O, Co shares edges with 2 Co, and corners with 5 P. Through its 4 O, P shares corners with 5 Co and 1 P (P–O–P 148°).", "The crystal lies 9 meV per atom above another structure of this formula, a measured one (COD 2006658) in space group P2_1/c. That structure has a formation energy of −2.133 eV per atom and 10.8 Å³ per atom, and is listed with 22 atoms in its primitive cell. On its own mesh of k-points, that structure's gap is 3.8 eV in r²SCAN+U (a full calculation may find another magnetic order, and a gap that differs by about 1 eV).", "Occupations of the d shells' natural orbitals, out of 1 for each spin, with U = 2.3 eV on Co: Co, majority 1.00 × 3, 0.99 × 2 and minority 1.00, 0.99, 0.11, 0.07, 0.04.", "The electrons with a U may settle in several states, and this is the lowest that a search found in this cell.", "The band gap is indirect, from the zone-boundary point k = (0, 0, 0.5) to the zone-boundary point k = (0.5, 0.5, 0). The least direct gap lies at the zone-boundary point k = (0.5, 0.5, 0). Here k is in the reciprocal axes of the conventional cell."]}, "run_times": {"relaxation_and_ground_state": ["The learned potential PET-OMat, first guess at the structure, which DFT may not use (22 atoms): 13 s on 4 vCPUs (AMD EPYC).", "r²SCAN+U single point, 11 runs (22 atoms): from 12 s (45 k-points, light settings) to 63 s (45 k-points, spin-polarised, light settings) on 4 vCPUs, summing to 6.1 min.", "r²SCAN+U single point, 10 runs (spin-polarised): from 10 s (22 atoms, 45 k-points, light settings) to 77 s (22 atoms, 144 k-points) on 16 vCPUs (AMD EPYC), summing to 4.3 min.", "r²SCAN+U search for the lowest filling of the orbitals, 2 runs (22 atoms, 12 k-points, spin-polarised, light settings): 62 s to 4.5 min each on 4 vCPUs.", "r²SCAN+U relaxation (22 atoms, 45 k-points, spin-polarised, 9 steps): 31 s on 16 vCPUs (AMD EPYC).", "r²SCAN+U single point with band energies, 3 runs (22 atoms, 144 k-points, spin-polarised): from 30 s (bands at 56 k-points) to 47 s (bands at 156 k-points) on 16 vCPUs (AMD EPYC), summing to 1.8 min.", "Together these used 2.6 vCPU-hours."]}}